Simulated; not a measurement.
{"formula": "GaAlO2", "space_group": "R-3m", "property": "surface energy and work function", "of": {"face": "(1 0 -1 1)", "termination": "half a plane of Ga, with O at 0.27 Å beneath it as cut"}, "method": {"name": "r²SCAN on a slab", "program": "dft", "known_error": "In our r²SCAN tests, work functions were 0.2 eV too low on average and up to 0.7 (37 faces of 16 crystals), and five elements' mean surface energies within 21% of measurement; compounds' are untested."}, "notes": ["The surface stress is rough: in our test on one face of a metal, it went from 0.8 to 1.9 N/m with the mesh and the thickness.", "The cut leaves half of one plane on each side, and a face that ends in a whole plane can have very different values.", "The cut breaks 11.7 Al–O (1.89 Å) and 5.8 Ga–O (2.05 Å) bonds per nm², for the two new faces together.", "The slab is bare and stoichiometric. A learned potential (PET-OMat) chose its cut and starting positions, from which r²SCAN relaxed it. A reconstruction may have been missed, and no other thickness was tried."], "caution": "Some of these results are doubtful; see the notes after them.", "structure": {"cell": {"a": 2.801, "c": 18.183}, "sites": [["Ga", "3a", 0, 0, 0], ["Al", "3b", 0, 0, 0.5], ["O", "6c", 0, 0, 0.1128]], "relaxed_in": "r²SCAN", "starting_structure": "a calculated one from the Alexandria database", "slab": {"atoms": 56, "thickness_A": 16.8, "surface_cell": {"a": 5.6, "b": 6.27, "gamma": 102.9}}}, "values": {"surface_energy_J_per_m2": 1.64, "work_function_eV": 4.74, "tensile_surface_stress_averaged_over_directions_N_per_m": 1.0, "outer_atoms_move_out_from_slab_middle_A": {"Ga": 0.33}}, "ground_state": {"method": "r²SCAN", "program": "dft", "energy_above_hull_meV_per_atom": 97, "magnetic_order": "none"}, "notes_on_the_results": {"notes": ["Relaxing forms new Ga–O bonds of 2.02 Å in place of severed ones.", "It moves Ga atoms by up to 1.6 Å, so the values are of a face that has rearranged, and may no longer end as it was cut.", "The remaining notes are on the crystal's structure and ground state.", "The ground state's bands, in r²SCAN, touch or overlap only slightly, and that functional can close a real gap."]}, "run_times": {"this_property": ["The learned potential PET-OMat, first guess at the structure, which DFT may not use (4 atoms): 8 s on 4 vCPUs (Intel Xeon).", "The learned potential PET-OMat, screening and relaxations of candidate slabs, 3 runs (at most 128 atoms): from 52 s (1 face) to 2.2 min (12 faces) on 16 vCPUs, summing to 4.3 min.", "r²SCAN relaxation in a fixed cell, 3 runs (cell with vacuum): from 16 s (24 atoms, 104 k-points, 6 steps) to 77 s (56 atoms, 42 k-points, 8 steps) on 16 vCPUs (AMD EPYC), summing to 1.9 min.", "r²SCAN single point, 5 runs: from 16 s (8 atoms, 2,640 k-points) to 69 s (56 atoms, 90 k-points, cell with vacuum) on 16 vCPUs (AMD EPYC), summing to 2.5 min.", "r²SCAN single point (4 atoms, 5,040 k-points): 36 s on 4 vCPUs (AMD EPYC).", "Together these used 2.4 vCPU-hours.", "These runs were for 3 cuts of its faces together."]}}